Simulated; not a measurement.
{"material": "amorphous SiO₂/largely crystalline HfO₂ with an oxide layer of 50% Mg and 50% Tm, at 3.6×10¹⁴ cations/cm²", "family": "thinner and thicker dipole layers between amorphous silica and largely crystalline hafnia", "design": {"dopant": "Mg", "codopant": "Tm", "share": 50, "cations": 4}, "added_cations_1e14_per_cm2": {"Mg": 1.81, "Tm": 1.81}, "method": "Learned potentials made this structure. NEP89 quenched the two films, and PET-MAD relaxed them, and then, with every mass set to 25 u, melted the middle of the stack at 5000 K, held it at 3200 K for 4.5 ps, cooled it to 1400 K in 9 ps and then to 100 K, and relaxed it. r²SCAN in our DFT code at 500 eV (PAW, Γ point, dipole correction) then relaxed it for up to 12 steps, towards 0.12 eV/Å. Atoms tagged 0 stayed where the potentials put them, and those tagged 2 moved as one body. The undoped stacks' and crystalline oxides' values were calculated beforehand in our DFT code, with the same PAW files. A threshold shift is the vacuum step of a blank, which is the same stack with a layer of HfO₂, less this stack's. The learned potential is poor for open 4f shells, so it melted Lu in place of Tm, and only the DFT relaxation tells the two apart. There Tm is trivalent, with its 4f electrons held in the core, so their levels are left out of the gap. The blank's layer has as many cations as this one. What HSE06 adds to the blank is taken from a blank with eight. No cell was tested for whether bonds still join the silica to the hafnia.", "check_against_measurements": "At this dose the method failed its check. With La, Al and Y, mean shifts from the blank were 0.165 V off, where predicting no shift gives 0.166, though the three came out in the measured order. From the stack with no layer, which wasn't the check's zero, they were 0.05 V off. The measured values were interpolated or scaled from other doses, and the other elements and quantities are unchecked at this one. Measured with Mg alone, in other stacks: −0.2 V (Ritzenthaler et al., ICICDT 2015) and −0.5 V (Sato et al., VLSI Symposium 2008), both at unknown doses. No measured shift was compared for Tm.", "limits": "There is no silicon channel, gate metal or fixed charge, and the layer was put at the interface by hand. The potentials have no explicit long-range electrostatics. PET-MAD's energies favour large dipoles more than r²SCAN's do, so it probably exaggerates differences between layers. The slab's free faces can set its gap. The melt's height is fixed by an assumed volume for each oxide, which the added thickness mostly repeats.", "note": "This is one small glass. Its step scatters from glass to glass by 0.6 to 1.2 V, depending on the layer, so only the mean of many is a prediction. A state's shares are as our DFT code divides it among the atoms, and another division would give other shares.", "caution": "Some of these results are doubtful; see the notes after them.", "zero_of_the_shifts": "The blank only adds HfO₂ to HfO₂, which should shift nothing, yet its vacuum step lies 0.21 ± 0.05 V from that of the stack with no layer, for an unknown cause. So the zero of these shifts is unsure by about that much, and those from the blank were mostly more negative than the measured ones.", "threshold_shift_of_all_cells_V": {"mean": -0.26, "standard_error": 0.084, "cells": 127, "mean_from_the_stack_with_no_layer": -0.047}, "r2SCAN": {"vacuum_step_hafnia_less_silica_eV": -2.275, "slab_gap_eV": 3.268, "highest_filled_state_shares": {"O": 0.93, "Si": 0.04, "Hf": 0.0, "Mg": 0.01, "Tm": 0.02}, "lowest_empty_state_shares": {"O": 0.39, "Si": 0.0, "Hf": 0.61, "Mg": 0.0, "Tm": 0.0}, "threshold_shift_V": 0.733, "largest_force_left_eV_per_angstrom": 0.105, "dopants": {"Mg": {"effective_coordination_number": 4.48, "oxygen_bond_angstrom": 2.057, "share_of_its_oxygens_on_Si": 0.6, "share_of_its_oxygens_on_Hf": 0.7}, "Tm": {"effective_coordination_number": 5.7, "oxygen_bond_angstrom": 2.219, "share_of_its_oxygens_on_Si": 0.64, "share_of_its_oxygens_on_Hf": 0.45}}, "Si_O_Si_bridges": 43, "oxygens_on_one_Si": 10, "O_O_bonds": 0}, "structure_from_the_learned_potentials": {"cell_angstrom": [10.5, 10.5, 28.0], "elements": "O Si Si Si O O O Si O O O O O O O Si O O Si Si O O Si O O Si O O Si O Si O Si O Si O O O Si O O O O O Si Si O O O Si O O O O Si O O Si O O O O O Si O Si O Si Si Si O O O O O Hf O Hf O O Hf Hf Hf Hf Hf O O O Hf O O O O Hf O Hf O O O O O O O O O O O O O Hf O Hf Hf O Hf Hf O O O O Hf Hf O O O Hf O O Hf O Hf Hf Hf O O O Hf O O O O Hf O O O Mg Tm O O O Mg Tm O", "tags": "111010100110101011000100100011101000011111101111011010101000010100111010111121111111212121222221221212221222122122211111211122211122221122122121111111111", "positions_angstrom": [[9.536, 7.768, 13.376], [6.545, 8.394, 10.587], [4.075, 4.452, 12.696], [6.634, 8.382, 7.659], [5.514, 0.122, 13.118], [3.826, 2.789, 8.974], [8.132, 0.797, 14.89], [9.465, 2.589, 8.426], [0.504, 2.255, 7.963], [9.176, 5.909, 15.2], [2.707, 5.349, 12.495], [0.215, 10.23, 7.92], [6.362, 6.776, 10.638], [9.564, 5.928, 6.239], [5.108, 8.905, 11.133], [0.152, 10.073, 6.285], [1.295, 3.409, 11.423], [7.403, 4.173, 11.31], [8.408, 1.641, 5.99], [4.251, 2.934, 7.434], [5.741, 6.997, 7.661], [3.4, 9.199, 13.271], [5.97, 5.375, 7.582], [7.142, 5.053, 6.518], [8.694, 6.058, 10.228], [5.689, 0.572, 6.252], [8.088, 7.968, 7.115], [10.138, 7.206, 8.55], [1.831, 1.836, 11.42], [3.871, 3.2, 13.658], [7.21, 5.431, 10.319], [8.391, 1.663, 7.624], [4.575, 2.639, 10.422], [6.766, 9.087, 9.101], [2.854, 0.858, 6.297], [1.548, 0.157, 5.625], [4.211, 0.313, 5.582], [1.219, 1.027, 10.132], [10.081, 6.866, 10.12], [4.136, 7.072, 15.053], [6.122, 2.089, 10.391], [9.93, 2.405, 13.951], [4.556, 4.06, 11.181], [4.683, 4.481, 7.135], [10.298, 6.617, 14.229], [5.468, 6.664, 14.222], [7.73, 8.849, 11.596], [8.897, 2.406, 9.964], [3.076, 2.492, 6.372], [7.594, 2.577, 10.98], [0.739, 5.91, 10.746], [6.43, 4.784, 9.017], [10.134, 8.29, 10.928], [9.149, 4.119, 8.03], [9.256, 8.862, 12.18], [2.651, 0.53, 7.908], [5.226, 5.53, 13.14], [9.586, 7.378, 7.016], [9.504, 0.503, 5.591], [8.792, 3.213, 5.591], [6.974, 1.133, 5.401], [3.508, 1.702, 11.243], [6.045, 9.573, 6.746], [4.882, 9.201, 12.695], [5.433, 1.809, 7.288], [8.686, 4.574, 6.536], [1.605, 1.124, 12.793], [8.962, 1.248, 13.496], [1.239, 4.948, 11.964], [1.196, 0.878, 8.542], [7.921, 1.787, 12.338], [10.424, 8.464, 6.119], [8.509, 2.612, 18.894], [4.757, 0.65, 15.503], [1.349, 2.567, 18.902], [8.095, 6.618, 16.86], [10.15, 1.249, 20.784], [2.965, 3.827, 18.47], [4.898, 7.927, 18.849], [1.36, 5.184, 18.859], [5.036, 1.557, 17.181], [10.334, 3.902, 18.332], [10.087, 9.094, 18.423], [6.678, 9.302, 18.499], [6.65, 5.028, 22.172], [3.45, 5.456, 17.375], [4.902, 8.98, 22.537], [4.92, 3.03, 18.857], [4.902, 7.612, 21.066], [1.105, 7.155, 15.048], [3.146, 3.778, 20.586], [6.65, 6.496, 20.778], [10.154, 3.777, 20.589], [10.15, 5.026, 22.175], [3.148, 1.248, 20.781], [8.495, 1.249, 17.149], [4.898, 3.731, 22.537], [1.403, 8.977, 22.538], [6.638, 8.252, 16.74], [10.149, 6.496, 20.782], [4.693, 0.029, 18.489], [1.402, 3.73, 22.549], [1.4, 0.919, 22.599], [8.4, 0.923, 22.598], [1.498, 10.375, 18.403], [8.397, 6.175, 22.596], [6.657, 3.775, 20.589], [4.901, 0.921, 22.591], [6.297, 5.738, 17.895], [4.901, 2.362, 21.065], [6.658, 9.025, 20.583], [1.287, 1.109, 16.833], [1.4, 7.611, 21.064], [1.399, 6.173, 22.596], [8.401, 7.614, 21.064], [1.428, 6.519, 17.21], [8.652, 5.02, 17.966], [10.03, 10.409, 16.836], [10.135, 2.495, 16.762], [10.036, 7.477, 17.181], [10.15, 10.274, 22.169], [3.12, 9.216, 18.555], [8.445, 10.393, 18.75], [5.903, 8.139, 13.588], [3.152, 6.497, 20.782], [6.653, 10.277, 22.168], [10.152, 9.026, 20.582], [6.719, 0.242, 17.037], [6.891, 3.954, 18.493], [8.232, 7.858, 18.843], [1.4, 2.364, 21.073], [8.402, 2.366, 21.071], [3.15, 10.273, 22.168], [8.406, 3.731, 22.548], [9.511, 10.315, 12.833], [6.752, 2.738, 16.938], [3.149, 5.026, 22.173], [6.654, 1.248, 20.778], [3.09, 2.332, 17.036], [4.902, 6.174, 22.599], [8.404, 8.98, 22.539], [4.86, 6.839, 16.966], [3.15, 9.025, 20.581], [1.397, 7.873, 18.944], [0.7, 4.739, 16.564], [10.213, 3.943, 15.0], [6.457, 10.026, 14.96], [6.436, 6.185, 15.436], [2.986, 8.062, 16.931], [2.119, 0.079, 15.452], [2.551, 8.566, 14.908], [3.466, 1.068, 13.764], [0.244, 5.277, 13.293]]}, "structure_after_r2SCAN": {"cell_angstrom": [10.5, 10.5, 28.0], "elements": "O Si Si Si O O O Si O O O O O O O Si O O Si Si O O Si O O Si O O Si O Si O Si O Si O O O Si O O O O O Si Si O O O Si O O O O Si O O Si O O O O O Si O Si O Si Si Si O O O O O Hf O Hf O O Hf Hf Hf Hf Hf O O O Hf O O O O Hf O Hf O O O O O O O O O O O O O Hf O Hf Hf O Hf Hf O O O O Hf Hf O O O Hf O O Hf O Hf Hf Hf O O O Hf O O O O Hf O O O Mg Tm O O O Mg Tm O", "tags": "111010100110101011000100100011101000011111101111011010101000010100111010111121111111212121222221221212221222122122211111211122211122221122122121111111111", "positions_angstrom": [[9.356, 7.749, 13.332], [6.471, 8.404, 10.565], [3.996, 4.453, 12.67], [6.634, 8.382, 7.659], [5.354, 0.132, 13.029], [3.826, 2.789, 8.974], [7.946, 0.827, 14.836], [9.465, 2.589, 8.426], [0.504, 2.255, 7.963], [9.013, 5.876, 15.124], [2.606, 5.318, 12.52], [0.215, 10.23, 7.92], [6.323, 6.784, 10.646], [9.564, 5.928, 6.239], [5.002, 8.906, 11.034], [0.152, 10.073, 6.285], [1.205, 3.451, 11.325], [7.362, 4.185, 11.319], [8.408, 1.641, 5.99], [4.251, 2.934, 7.434], [5.741, 6.997, 7.661], [3.233, 9.216, 13.134], [5.97, 5.375, 7.582], [7.142, 5.053, 6.518], [8.664, 6.074, 10.235], [5.689, 0.572, 6.252], [8.088, 7.968, 7.115], [10.138, 7.206, 8.55], [1.74, 1.884, 11.38], [3.849, 3.209, 13.65], [7.181, 5.443, 10.322], [8.391, 1.663, 7.624], [4.526, 2.639, 10.426], [6.766, 9.087, 9.101], [2.854, 0.858, 6.297], [1.548, 0.157, 5.625], [4.211, 0.313, 5.582], [1.171, 1.014, 10.128], [10.035, 6.903, 10.115], [3.96, 7.078, 14.938], [6.069, 2.104, 10.391], [9.845, 2.364, 13.943], [4.472, 4.07, 11.16], [4.683, 4.481, 7.135], [10.126, 6.59, 14.154], [5.316, 6.697, 14.134], [7.609, 8.898, 11.608], [8.862, 2.424, 9.96], [3.076, 2.492, 6.372], [7.548, 2.594, 10.955], [0.716, 5.985, 10.745], [6.43, 4.784, 9.017], [10.033, 8.331, 10.918], [9.149, 4.119, 8.03], [9.135, 8.877, 12.161], [2.651, 0.53, 7.908], [5.136, 5.551, 13.064], [9.586, 7.378, 7.016], [9.504, 0.503, 5.591], [8.792, 3.213, 5.591], [6.974, 1.133, 5.401], [3.427, 1.724, 11.248], [6.045, 9.573, 6.746], [4.723, 9.219, 12.58], [5.433, 1.809, 7.288], [8.686, 4.574, 6.536], [1.47, 1.228, 12.77], [8.845, 1.241, 13.473], [1.15, 4.966, 11.93], [1.196, 0.878, 8.542], [7.837, 1.78, 12.306], [10.424, 8.464, 6.119], [8.234, 2.636, 18.77], [4.522, 0.579, 15.431], [1.094, 2.597, 18.779], [7.88, 6.64, 16.762], [9.89, 1.278, 20.645], [2.698, 3.856, 18.322], [4.647, 7.958, 18.722], [1.102, 5.228, 18.766], [4.78, 1.58, 17.056], [10.09, 3.938, 18.224], [9.858, 9.133, 18.282], [6.436, 9.348, 18.379], [6.39, 5.057, 22.033], [3.216, 5.501, 17.277], [4.641, 9.009, 22.398], [4.655, 3.047, 18.728], [4.641, 7.641, 20.927], [0.931, 7.14, 14.966], [2.885, 3.806, 20.447], [6.389, 6.524, 20.639], [9.893, 3.806, 20.45], [9.889, 5.055, 22.036], [2.887, 1.277, 20.642], [8.26, 1.284, 17.031], [4.636, 3.76, 22.398], [1.142, 9.005, 22.399], [6.41, 8.307, 16.626], [9.888, 6.525, 20.643], [4.453, 0.062, 18.385], [1.141, 3.759, 22.41], [1.138, 0.948, 22.46], [8.139, 0.952, 22.459], [1.264, 10.418, 18.25], [8.136, 6.203, 22.457], [6.396, 3.804, 20.45], [4.64, 0.95, 22.452], [6.055, 5.77, 17.793], [4.64, 2.391, 20.926], [6.397, 9.054, 20.444], [1.04, 1.13, 16.66], [1.139, 7.64, 20.924], [1.138, 6.202, 22.457], [8.14, 7.642, 20.925], [1.221, 6.547, 17.092], [8.403, 5.029, 17.836], [9.791, 10.444, 16.707], [9.873, 2.543, 16.659], [9.809, 7.522, 17.048], [9.889, 10.302, 22.03], [2.876, 9.259, 18.416], [8.218, 10.412, 18.627], [5.73, 8.168, 13.5], [2.891, 6.526, 20.643], [6.392, 10.306, 22.029], [9.892, 9.055, 20.443], [6.479, 0.3, 16.952], [6.629, 3.973, 18.35], [7.991, 7.878, 18.715], [1.139, 2.393, 20.934], [8.141, 2.395, 20.932], [2.888, 10.302, 22.029], [8.145, 3.76, 22.408], [9.415, 10.305, 12.854], [6.472, 2.782, 16.789], [2.888, 5.054, 22.034], [6.393, 1.276, 20.639], [2.833, 2.353, 16.895], [4.641, 6.202, 22.46], [8.143, 9.009, 22.4], [4.637, 6.868, 16.866], [2.889, 9.054, 20.442], [1.163, 7.911, 18.808], [0.547, 4.723, 16.482], [9.989, 3.953, 14.939], [6.271, 10.017, 14.886], [6.28, 6.233, 15.348], [2.771, 8.093, 16.801], [1.91, 0.067, 15.352], [2.373, 8.578, 14.773], [3.356, 1.093, 13.662], [0.102, 5.265, 13.221]]}, "notes_on_the_results": {"known_limit": "Where our DFT code holds a lanthanide's 4f shell in the core, it uses pslibrary's PAW files with an added f projector. That projector was set by agreement with VASP, so a repeat in VASP isn't wholly independent. "}, "run_times": ["melt and quench of 2 cells with the learned potential PET-MAD, 64 runs (153 atoms): 1,889 to 3,567 s each on 4 vCPUs (AMD EPYC, Intel Xeon).", "r²SCAN relaxation in our DFT code, 128 runs (153 atoms): 100 to 646 s each on 16 vCPUs (AMD EPYC, Intel Xeon).", "HSE06 single point in our DFT code, 4 runs (153 atoms): 414 to 759 s each on 16 vCPUs (AMD EPYC)."]}